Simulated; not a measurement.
{"formula": "KAg2YCl6", "space_group": "R3", "property": "electric field gradients and quadrupole couplings", "method": {"name": "r²SCAN+rVV10", "program": "dft", "known_error": "In our tests on 74 crystals, 83 quadrupole couplings of various elements lay typically 10% from the measured ones, and within 25% four times in five, though small ones can be far off."}, "notes": ["The gradients are for atoms at rest. Vzz is the tensor's principal value of largest size. A coupling is the size of eQVzz/h, for the isotope's tabulated quadrupole moment Q (Stone, IAEA, INDC(NDS)-0833, 2021). A site's number counts its element's sites in the structure's order.", "The remaining notes are on the crystal's structure and ground state.", "r²SCAN+rVV10 puts Cu's and Ag's filled d levels too high, so such a compound's gap is typically 1 to 2 eV too narrow, and can close."], "structure": {"cell": {"a": 6.957, "c": 19.044}, "sites": [["K", "3a", 0, 0, 0], ["Ag", "3a", 0, 0, 0.1921], ["Ag", "3a", 0, 0, 0.7091], ["Y", "3a", 0, 0, 0.5165], ["Cl", "9b", 0.0086, 0.3402, 0.1108], ["Cl", "9b", 0.0713, 0.7214, 0.2717]], "relaxed_in": "r²SCAN+rVV10", "starting_structure": "a calculated one from the Alexandria database"}, "values": {"sites": {"K": {"Vzz_1e21_V_per_m2": 0.78, "asymmetry": 0.0, "isotope": "39K", "quadrupole_coupling_size_MHz": 1.14, "highest_NQR_line_MHz": 0.569}, "Ag1": {"Vzz_1e21_V_per_m2": 1.07, "asymmetry": 0.0}, "Ag2": {"Vzz_1e21_V_per_m2": 0.058, "asymmetry": 0.0}, "Y": {"Vzz_1e21_V_per_m2": -0.22, "asymmetry": 0.0}, "Cl1": {"Vzz_1e21_V_per_m2": -5.34, "asymmetry": 0.71, "Vzz_axis": "at 85° to its shortest bond (to Y)", "isotope": "35Cl", "quadrupole_coupling_size_MHz": 10.6, "highest_NQR_line_MHz": 5.71}, "Cl2": {"Vzz_1e21_V_per_m2": -4.55, "asymmetry": 0.68, "Vzz_axis": "at 87° to its shortest bond (to Y)", "isotope": "35Cl", "quadrupole_coupling_size_MHz": 8.98, "highest_NQR_line_MHz": 4.83}}}, "ground_state": {"method": "r²SCAN+rVV10", "program": "dft", "energy_above_hull_meV_per_atom": 45, "magnetic_order": "none"}, "notes_on_the_results": {"notes": ["By Löwdin's projections, Cl1's p orbital along the axis of Vzz holds 1.91 electrons, and the two across it 1.83 each on average; Cl2's p orbital along the axis of Vzz holds 1.91 electrons, and the two across it 1.84 each on average. These counts move charge from anions to cations, so they compare only between sites with like neighbours, and to about 0.03 electron. In our tests an imbalance of under 0.2 electron followed the gradient poorly."]}, "run_times": {"this_property": ["r²SCAN+rVV10 single point with electric field gradients (10 atoms, 162 k-points): 50 s on 4 vCPUs (Intel Xeon).", "r²SCAN+rVV10 single point (10 atoms, 162 k-points): 65 s on 4 vCPUs (Intel Xeon).", "Together these used 7.7 vCPU-minutes."]}}